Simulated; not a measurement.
{"formula": "Mn3Se2S2", "space_group": "P-1", "property": "altermagnetism and spin splitting", "method": {"name": "r²SCAN", "program": "dft", "known_error": "Its classing of a given order agreed with a second analysis for all 137 antiferromagnets in our tests, so it is as sure as the calculated order and structure."}, "notes": ["These values belong to the calculated collinear order, which may well not be the real one, and another order would have others.", "The remaining notes are on the crystal's structure and ground state.", "Without a U, r²SCAN can turn an insulating sulfide or selenide with moments into a metal, as r²SCAN did GaV₄S₈ in our tests, though most such metals had no gap in HSE06 either.", "r²SCAN can give a metal moments that are too large, or that the real one lacks, and can choose the wrong order.", "r²SCAN's large moments on Mn made several metals' volumes over 5% too large in our tests."], "caution": "The crystal's structure or ground state is in some doubt; see the notes after the results.", "structure": {"cell": {"a": 3.787, "b": 6.251, "c": 6.726, "alpha": 63.13, "beta": 76.13, "gamma": 84.76}, "sites": [["Mn", "1a", 0, 0, 0], ["Mn", "2i", 0.3001, 0.3073, 0.4595], ["Se", "2i", 0.3843, 0.037, 0.2654], ["S", "2i", 0.1189, 0.4407, 0.7459]], "relaxed_in": "r²SCAN", "starting_structure": "a calculated one from the Alexandria database"}, "values": {"is_altermagnet": false, "largest_spin_moment_within_a_sphere_μB": 4.09}, "ground_state": {"method": "r²SCAN", "program": "dft", "energy_above_hull_meV_per_atom": 51, "magnetic_order": "antiferromagnetic"}, "notes_on_the_results": {"notes": ["In the calculated order, spins are opposed in all of the Mn1–Mn2 pairs at 3.21 Å and in none of the Mn2–Mn2 pairs at 3.26 Å. An element's sites are numbered as they come in the structure. The real crystal's pattern can be another.", "It isn't an altermagnet, since a translation takes one spin's atoms to the other's, which makes the two spins' bands the same at every k-point. None of the orders that were searched is one.", "The remaining notes are on the crystal's structure and ground state.", "The crystal's relaxation began in space group C2/m with 7 atoms in the primitive cell, and didn't keep that symmetry.", "Against the structure on which the magnetic orders were first compared, the lowest one's relaxation strains the crystal by up to 7.9% and shifts atoms by up to 0.13 Å."]}}